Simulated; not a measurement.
{"formula": "AsSeI", "space_group": "P2_1/c", "property": "band gap under pressure", "method": {"name": "r²SCAN+rVV10, from cells of slightly less and more volume with the shape and atoms relaxed, at 0 K", "program": "dft", "known_error": "In our tests of r²SCAN on nine mostly stiff crystals without moments, the gap's dE/d ln V was on average 1.0 eV from the measured one and its dE/dP 7 meV per GPa, though a soft crystal's error per GPa can be many times that."}, "notes": ["Its molecules, chains or layers are only weakly bound to one another, so the modulus, and any slope per GPa, is rough.", "The slopes leave out spin–orbit coupling, which can change them.", "The remaining notes are on the crystal's structure and ground state.", "The gap in r²SCAN+rVV10 is typically 20 to 30% too narrow, by our tests."], "caution": "Some of these results are doubtful; see the notes after them.", "values": {"gap_slope_with_pressure_meV_per_GPa": null, "gap_slope_with_log_volume_eV": null, "least_direct_gap_slope_with_log_volume_eV": null, "hydrostatic_bulk_modulus_GPa": 13.6}, "structure": {"cell": {"a": 8.898, "b": 4.096, "c": 12.991, "beta": 130.44}, "sites": [["As", "4e", 0.2206, 0.1267, 0.3615], ["Se", "4e", 0.0882, 0.5453, 0.1852], ["I", "4e", 0.3588, -0.003, 0.0809]], "relaxed_in": "r²SCAN+rVV10", "starting_structure": "a measured one from the Crystallography Open Database"}, "ground_state": {"method": "r²SCAN+rVV10", "program": "dft", "energy_above_hull_meV_per_atom": 0, "band_gap_eV": 1.58, "band_gap_with_spin_orbit_eV": 1.54, "magnetic_order": "none"}, "notes_on_the_results": {"notes": ["With 2% less and more volume (steps of 0.02 in ln V), and the shape and atoms relaxed, the pressure changes by +0.29 and −0.25 GPa, which is a bulk modulus of 13.6 GPa. Each 1% of volume changes a by 0.40%, b by 0.47% and c by 0.34%, and the angles too.", "The r²SCAN+rVV10 gap changes by −44 meV when squeezed and by +29 meV when stretched. Those make no single slope. The squeezed side alone gives a dE/d ln V of 2.19 eV and the stretched side 1.44, and neither counts as a result.", "The least direct gap changes by −59 meV when squeezed and by +39 meV when stretched. Those make no single slope. The squeezed side alone gives a dE/d ln V of 2.95 eV and the stretched side 1.96, and neither counts as a result."]}, "run_times": {"this_property": ["r²SCAN+rVV10 relaxation in a fixed cell, 9 runs (12 atoms, 108 k-points): from 10 s (1 step) to 29 s (6 steps) on 16 vCPUs (AMD EPYC), summing to 3.2 min.", "r²SCAN+rVV10 single point with band energies, 3 runs (12 atoms, 30 k-points, bands at 46 k-points): 8 to 12 s each on 16 vCPUs (AMD EPYC), summing to 29 s.", "Together these used 59 vCPU-minutes."]}}